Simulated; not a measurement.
{"formula": "Na8Ga2O7", "space_group": "P2_1/c", "property": "effective masses", "method": {"name": "r²SCAN without spin–orbit coupling or phonons, as the bare bands' conductivity masses, averaged over each edge's carriers at 300 K", "program": "The DFT code and BoltzTraP2 26.3.1", "known_error": "We have no test on bands as narrow as its holes', whose masses depend strongly on the functional, and whose real carriers often hop as small polarons, while in our tests the electrons' masses of 12 semiconductors were 8% off HSE06's."}, "notes": ["A carrier's mass is the harmonic mean over directions.", "The distance to the next band is the least at one k-point, among the states within 0.1 eV of the edge.", "A density-of-states mass gives the effective density of states at 300 K, and can lie under the conductivity mass where a band isn't parabolic.", "Values are capped at 50 mₑ. A heavier mass is only rough, and the interpolation's noise can make it far too light.", "Coordinates of k are in the reciprocal axes of the conventional cell.", "The remaining notes are on the crystal's structure and ground state.", "The gap in r²SCAN is typically 20 to 30% too narrow, by our tests."], "values": {"electron_mass_mₑ": 0.39, "electron_masses_by_direction_mₑ": {"at 7° from a": 0.39, "across that direction": 0.4}, "electron_density_of_states_mass_mₑ": 0.39, "effective_density_of_conduction_states_at_300_K_per_cm3": 6e+18, "conduction_bottom_at": "Γ", "distance_to_the_next_conduction_band_eV": 1.4, "hole_mass_mₑ": 18, "hole_masses_by_direction_mₑ": {"at 7° from c": 9.3, "along b": 24, "at 7° from the normal to the bc plane": "over 50"}, "hole_density_of_states_mass_mₑ": 15, "effective_density_of_valence_states_at_300_K_per_cm3": 1.5e+21, "valence_top_at": "near k = (0.5, 0.35, 0)", "distance_to_the_next_valence_band_eV": 0.0}, "structure": {"cell": {"a": 8.611, "b": 10.914, "c": 9.969, "beta": 107.69}, "sites": [["Na", "4e", -0.0002, 0.2321, 0.1277], ["Na", "4e", 0.0687, 0.0281, 0.6434], ["Na", "4e", 0.1596, 0.5039, 0.4828], ["Na", "4e", 0.2132, 0.2502, 0.9294], ["Na", "4e", 0.2435, 0.5539, 0.7904], ["Na", "4e", 0.3824, 0.026, 0.5781], ["Na", "4e", 0.3946, 0.7402, 0.4679], ["Na", "4e", 0.4139, 0.0381, 0.8566], ["Ga", "4e", 0.1927, 0.7158, 0.154], ["Ga", "4e", 0.4068, 0.2026, 0.226], ["O", "4e", 0.0446, 0.6526, 0.6073], ["O", "4e", 0.1729, 0.616, 0.9976], ["O", "4e", 0.1784, 0.6184, 0.3013], ["O", "4e", 0.2503, 0.1757, 0.6834], ["O", "4e", 0.3979, 0.1115, 0.379], ["O", "4e", 0.394, 0.1106, 0.0675], ["O", "4e", 0.3971, 0.7021, 0.7175]], "relaxed_in": "r²SCAN", "starting_structure": "a measured one from the Crystallography Open Database"}, "ground_state": {"method": "r²SCAN", "program": "dft", "energy_above_hull_meV_per_atom": 0, "magnetic_order": "none"}, "notes_on_the_results": {"notes": ["Holes, whose edge lies at a point near k = (0.5, 0.35, 0): 9.33 mₑ at 7° from c, 24.2 along b and 56 at 7° from the normal to the bc plane, with a harmonic mean of 18.0. Their density-of-states mass, with all bands and valleys, is 15.2 mₑ. At the edge's own wavevector, the next band lies 0.02 eV lower. Among the states within 0.1 eV of the edge, that vertical distance falls to zero."]}, "run_times": {"this_property": ["r²SCAN single point with band energies, 5 runs (68 atoms, 12 k-points): from 47 s (bands at 26 k-points) to 4.9 min (bands at 320 k-points) on 16 vCPUs, summing to 13 min.", "BoltzTraP2, band interpolation and Boltzmann transport (68 atoms, 30 bands, 280 irreducible k-points): 5 s on 4 vCPUs (AMD EPYC).", "Together these used 3.4 vCPU-hours."]}}